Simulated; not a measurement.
{"formula": "Hf3IrN", "space_group": "Cmcm", "property": "electric field gradients and quadrupole couplings", "method": {"name": "r²SCAN", "program": "dft", "known_error": "These runs use's own PAW data, which differ from the ground state's."}, "notes": ["The gradients are for atoms at rest. Vzz is the tensor's principal value of largest size. A coupling is the size of eQVzz/h, for the isotope's tabulated quadrupole moment Q (Stone, IAEA, INDC(NDS)-0833, 2021). A site's number counts its element's sites in the structure's order.", "Spin–orbit coupling is left out, which can move the gradients at and beside Hf and Ir. In our tests it moved some heavy elements' by next to nothing, and Bi's in Bi₂Se₃ by over half."], "caution": "Some of these results are doubtful; see the notes after them.", "values": {"sites": {"Hf1": {"Vzz_1e21_V_per_m2": 12.3, "asymmetry": 0.47, "isotope": "177Hf", "quadrupole_coupling_size_MHz": 1001, "highest_NQR_line_MHz": 210}, "Hf2": {"Vzz_1e21_V_per_m2": 10.5, "asymmetry": 0.73, "isotope": "177Hf", "quadrupole_coupling_size_MHz": 854, "highest_NQR_line_MHz": 173}, "Ir": {"Vzz_1e21_V_per_m2": 40.8, "asymmetry": 0.52, "Vzz_axis": "along a", "isotope": "191Ir", "quadrupole_coupling_size_MHz": 805, "highest_NQR_line_MHz": 420}, "N": {"Vzz_1e21_V_per_m2": -0.52, "asymmetry": 0.57, "isotope": "14N", "quadrupole_coupling_size_MHz": 0.257, "highest_NQR_line_MHz": 0.23}}}, "structure": {"cell": {"a": 3.237, "b": 11.522, "c": 8.749}, "sites": [["Hf", "4c", 0, 0.0535, 0.25], ["Hf", "8f", 0, 0.3693, 0.0575], ["Ir", "4c", 0, 0.745, 0.25], ["N", "4a", 0, 0, 0]], "relaxed_in": "r²SCAN", "starting_structure": "a calculated one from the Alexandria database"}, "ground_state": {"method": "r²SCAN", "program": "dft", "energy_above_hull_meV_per_atom": 0, "magnetic_order": "none"}, "notes_on_the_results": {"notes": ["By Löwdin's projections in the DFT code, Ir's d orbitals hold 7.91 electrons, and dxy + dx²−y² − (dxz + dyz)/2 − dz² is +0.03, with z along the axis of Vzz. These counts move charge from anions to cations, so they compare only between sites with like neighbours, and to about 0.03 electron. A positive imbalance makes Vzz more positive, but uneven p orbitals, which aren't counted, often outweigh it.", "The gradient at Ir is less sure than the known error says.", "At Hf1, Hf2 and N, a coarser mesh of k-points may change the gradient by up to a quarter, or by 0.04 × 10²¹ V/m² where it is small."]}, "run_times": {"this_property": ["r²SCAN single point with electric field gradients (10 atoms, 2,430 k-points): 73 s on 16 vCPUs (Intel Xeon).", "r²SCAN single point with electric field gradients on a coarser k-mesh as a check (10 atoms, 1,176 k-points): 2.2 min on 4 vCPUs (Intel Xeon).", "r²SCAN single point (10 atoms, 600 k-points): 42 s on 4 vCPUs (AMD EPYC).", "Together these used 31 vCPU-minutes."]}}